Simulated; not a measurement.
{"formula": "PaPuGa6", "space_group": "P-6m2", "property": "magnetic ground state among collinear orders", "method": {"name": "r²SCAN", "program": "dft", "known_error": "On compounds of Ce, Yb and the actinides in our tests, it told rightly whether a magnet has a net moment or is an antiferromagnet in 29 of 41, and gave moments to 30 of 43 that have no magnetic order."}, "notes": ["The moments are spins alone, and a site's is that within a sphere whose radius is about 0.4 of its atom's shortest bond.", "The values with spin–orbit coupling rest on a further run, with no atom moved and the spins started along c. All the others leave it out. A small change in an actinide's spin doesn't show that the coupling matters little.", "The polarisation is averaged over about 0.1 eV.", "Few compounds of Pa have been made, so a missing competing phase is likelier than usual.", "A partly filled 5f shell has several states in r²SCAN, and a calculation can end in one that is up to 0.1 eV per atom above the lowest, with another gap and another ranking of the magnetic orders. In our tests, r²SCAN's volumes for metals with moments on uranium, plutonium or americium ran from 6% too small to 15% too large.", "The moments on protactinium and plutonium are the spins alone, without the orbital moment, which opposes the spin and is usually as large or larger. The real moments on protactinium and plutonium, and their order, may be quite different, and in many such metals they vanish. With five 5f electrons plutonium's real moment is about 1 μB at most, and with six it is zero, so a larger spin here doesn't mean a larger real moment.", "DFT can miss strong correlation in the 5f bands of protactinium and plutonium, so the real states at the Fermi level may be quite different.", "r²SCAN can give a metal moments that are too large, or that the real one lacks, and can choose the wrong order."], "caution": "Some of these results are doubtful; see the notes after them.", "structure": {"cell": {"a": 6.31, "c": 4.479}, "sites": [["Pa", "1a", 0, 0, 0], ["Pu", "1d", "1/3", "2/3", 0.5], ["Ga", "3j", 0.518, 0.482, 0], ["Ga", "3k", 0.811, 0.189, 0.5]], "relaxed_in": "r²SCAN", "starting_structure": "a calculated one from the Open Quantum Materials Database"}, "values": {"magnetic_order": "ferrimagnetic", "kind_of_order_is_decided_in_this_method": true, "net_moment_μB_per_formula_unit": 4.59, "magnetisation_T": 0.35, "site_moments_μB": {"Pa": -0.66, "Pu": 4.98}, "spin_polarisation_at_fermi_level_percent": 21, "with_spin_orbit": {"sizes_of_spin_moments_μB": {"Pa": 0.4, "Pu": 4.72}, "net_spin_moment_μB_per_formula_unit": 4.62}, "without_it_on_the_same_k_points": {"sizes_of_spin_moments_μB": {"Pa": 0.61, "Pu": 4.97}, "net_spin_moment_μB_per_formula_unit": 4.66}, "list_of_orders": [{"order": "parallel spins on Pu with Pa opposed", "energy_meV_per_magnetic_atom": 0}, {"order": "spins opposed in none of the Pu–Pu pairs at 4.47 Å and 1/3 at 6.32 Å", "energy_meV_per_magnetic_atom": 5.9}, {"order": "spins opposed in all of the Pu–Pu pairs at 4.47 Å and 2/3 at 6.32 Å", "energy_meV_per_magnetic_atom": 21}, {"order": "spins opposed in none of the Pu–Pu pairs at 4.47 Å and 2/3 at 6.32 Å", "energy_meV_per_magnetic_atom": 27}]}, "ground_state": {"method": "r²SCAN", "program": "dft", "energy_above_hull_meV_per_atom": 0}, "notes_on_the_results": {"notes": ["By their coarse meshes of k-points, the list's energies can be several meV off.", "Spins are opposed in all of the Pa–Pu pairs at 4.28 Å and in none of the Pa–Pa pairs at 4.48 Å.", "This is the lowest state found from five collinear starts. The list's distances and energies, per Pa or Pu atom, are from rougher runs with fewer k-points, on the structure relaxed from parallel spins. With the two compared states relaxed and with the full k-points, the best other state whose large spins aren't parallel lies 4.7 meV per Pa or Pu atom higher. The best other state turns over less often than the simplest orders do, as with two layers up and two down, or unevenly, as with one spin in four. Against parallel spins, the lowest of the simplest lies at +17.5 meV per Pa or Pu atom with the full k-points. The list leaves out further states, from +46 up.", "Spin–orbit coupling takes the ground state's density of states at the Fermi level from 0.56 to 0.83 per eV per atom. So large a change may come from a sharp peak, and is then unreliable."]}}